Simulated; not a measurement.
{"formula": "Y2CuAg", "space_group": "Amm2", "property": "orbital make-up of the electronic states", "method": {"name": "r²SCAN, with Löwdin's projections of the states", "program": "our DFT code", "known_error": "In our tests on 61 crystals, our DFT code and VASP agreed within 0.05 eV on a centre and 1 point on a share nine times in ten, but another choice of orbitals often changes a share by 10 to 60% of itself, and typically moves a centre by 0.1 eV, or by 0.3 for an early metal's d and 0.7 for a metal's p."}, "notes": ["Our DFT code projects the states on free atoms' orbitals, made orthogonal by Löwdin's method, and our own script averages over energy, so counts and shares are approximate.", "A shell's centre is the mean energy of the middle 80% of its filled states, over all its element's atoms, and its marks are the means around their 10% and 90% points. Its count includes its share of the bonds, so a formally empty shell has one too.", "Energies are from the Fermi level, and states are counted down to −12 eV, or −17 for Y 4d. A shell may have gaps between its marks, so its centre is a mean and needn't be a level. Weight in a distant band can pull a mark far out, and the centre too.", "Densities of states are of both spins, and are converged to about 5%, except beside narrow peaks and in dips. Those at the Fermi level are averaged over about 0.1 eV, so beside a steep edge they take in its tail.", "The rest of the states lies in shells that aren't named, such as most elements' outer s, or in no orbital, as between the atoms. Most metals' empty p shells aren't projected on, so their neighbours' counts and shares take in part of that weight.", "The d shell of Y is wide enough to take in part of the neighbours' states, so its weight in the filled states and at the Fermi level can be too high."], "values": {"filled_shells": {"Y 4d": {"electrons_per_atom": 2.1, "centre_eV": -1.78, "lower_mark_eV": -4.8, "upper_mark_eV": -0.2}, "Cu 3d": {"electrons_per_atom": 9.7, "centre_eV": -3.2, "lower_mark_eV": -3.5, "upper_mark_eV": -2.8}, "Ag 4d": {"electrons_per_atom": 9.7, "centre_eV": -5.69, "lower_mark_eV": -5.9, "upper_mark_eV": -5.2}}, "states_at_the_fermi_level_per_eV_per_atom": 0.86, "mean_states_per_eV_per_atom_in_ranges_from_the_fermi_level": {"−1.5 to 0 eV": 0.59, "−0.3 to 0 eV": 0.69, "0 to 0.3 eV": 0.91, "0 to 1.5 eV": 1.01}, "shares_at_the_fermi_level_percent": {"Y 4d": 71, "Cu 3d": 2, "Ag 4d": 1, "the rest": 26}, "states_at_the_fermi_level_per_eV_per_atom_of_its_element": {"Y 4d": 1.22, "Cu 3d": 0.071, "Ag 4d": 0.044}}, "structure": {"cell": {"a": 4.637, "b": 3.761, "c": 10.64}, "sites": [["Y", "2a", 0, 0, 0], ["Y", "2b", 0.5, 0, 0.28], ["Cu", "2a", 0, 0, 0.7165], ["Ag", "2b", 0.5, 0, 0.5647]], "relaxed_in": "r²SCAN", "starting_structure": "a calculated one from the Alexandria database"}, "ground_state": {"method": "r²SCAN", "program": "our DFT code", "energy_above_hull_meV_per_atom": 40, "magnetic_order": "none"}, "notes_on_the_results": {"notes": ["Within 1.5 eV of the Fermi level the density of states, per eV and atom and averaged over about 0.1 eV, is highest (1.18) at +0.45 eV. Within 1.5 eV of the Fermi level it is lowest (0.31) at the lower end of that range.", "The remaining notes are on the crystal's structure and ground state.", "Another structure of this formula, one built by analogy with a form of Tb₂CuAg, in space group P4/mmm, lies 28 meV per atom below the crystal."]}, "run_times": {"this_property": ["Our DFT code, r²SCAN single point with density of states (4 atoms, 800 k-points, 5,054-point k-mesh for the density of states): 27 s on 16 vCPUs (Intel Xeon)."]}}